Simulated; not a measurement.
{"subject": "A step of wet etching: the Y–O bond of YCl₂(H₂O)–OY(OH)₂(H₂O), attacked in water by H₃PO₄, with 3 further water molecules", "context": "The cluster is a free molecule that stands for one site of Y₂O₃, with no lattice to hold it. A metal starts with at most four neighbours here, fewer than it has in many solids, and so may react far more easily than its film. Its levels include its uptake of water, which is taken to be fast, so they aren't like for like with a nonmetal's. It can take up only the case's own few waters, which it shares with any second metal, so it may still have too few. The etchant is met in hot phosphoric acid. Clusters and etchants are crossed systematically, so this needn't be a workable etch, and one step's rate isn't a film's etch rate.", "cluster_smiles": "[OH][Y]([OH])(<-[OH2])[O:2][Y:1](<-[OH2])([Cl])[Cl]", "etchant_smiles": "[OH:3]P(O)(O)=O", "numbered_atoms": "1 is the centre, 2 leaves it, and 3 or an atom like it attacks. Protons on N, O, S and halogens are free to move, so the names are of the starting forms.", "total_charge": 0, "method": {"search": "A learned potential (OrbMol-v2), with a correction for the solvent that we fitted to DFT, searched at random for the complexes, intermediates and saddles, with protons passing directly or by way of the other molecules. It kept only paths on which the named etchant breaks the named bond, though a water may bind the centre too, and which leave the cluster's other bonds whole. So an attack by another of the molecules, on another bond or on a capping group may be faster. It also left out structures with a further bridge to a metal, which can be much lower. Most of that search ran on a quicker network that we taught to copy the potential, which then refined the lowest. A second search tried more of the waters on each metal, and other ways of sharing them and their protons, at the minima and saddles of the likelier paths, and a third did so again at those that then seemed to decide the barrier. DFT converged those that seemed clearly lower, and ωB97M-V chose among them. B3LYP-D4 binds each of a metal's ligands about 10 kJ/mol more weakly than ωB97M-V. That, and its liking for H₃O⁺, were then allowed for in choosing those forms, the paths and the side wells. All structures are closed shells, so no path by way of radicals, or of the solid's own electrons and holes, was searched.", "structures_and_vibrations": "B3LYP-D4 in PySCF, in a C-PCM continuum of water with SMD's radii (but at least 2 Å for metals), then converged the lowest candidates, followed each saddle downhill to both its ends by relaxations in short steps, and gave the vibrations, by differences of its forces. Its basis is def2-SVP on H to F, and def2-TZVP on heavier atoms without the main groups' f functions, with diffuse functions on N, chalcogens and halogens. Every structure, vibration and energy here is from DFT or beyond. ", "energies": "Final energies are single points by PySCF, in the def2-TZVPD basis with density fitting, in SMD's continuum of water at 25 °C, with SMD18's radii for Br and I and at least 2 Å for each metal. Elements past Kr have def2's scalar-relativistic core potentials, and there is no other relativity, no spin–orbit coupling and no counterpoise correction. The second continuum is C-PCM, with 1.2 times the van der Waals radii (1.32 Å for H, and at least 2.4 Å for metals) and no surface tensions. The values in a vacuum are on the same structures. There most ions with two or more negative charges don't bind their last electrons, which only the basis holds in. CCSD(T) is a composite estimate of its basis limit in a vacuum, with ωB97M-V's solvation energy added: Hartree–Fock in quadruple zeta, MP2's correlation extrapolated from triple and quadruple zeta (both by PySCF), and Psi4's DLPNO-CCSD(T) less its local MP2 in triple zeta, with its normal cut-offs, but for a tight one on pairs and looser ones on triples. The bases are jun-cc-pV(n+d)Z for H, B to F and Al to Cl, cc-pwCVnZ for the d block, and aug-cc-pwCVnZ less its highest diffuse shell for the heavier p block, with core potentials from Cu on. The d block's outer cores and the heavier p block's d shells are correlated, and other cores are frozen. On 14 small reactions of ours, the local approximation was 0.014 eV (0.6% of their mean size) from canonical CCSD(T) on average, and at most 0.04 eV (3%), and bound every complex a little too weakly.", "charges_and_bond_orders": "Charges, Wiberg's bond orders (both in intrinsic atomic orbitals) and frontier levels are ωB97M-V's in SMD. Atoms are numbered by their lines in that point's own structure, and angles are in degrees.", "free_energies": "A free energy adds to each method's energy the zero-point and thermal terms of a rigid rotor and harmonic oscillator, with Grimme's free-rotor entropy for soft modes, at 1 mol/L. Each state is the lowest arrangement that was found for it, with no symmetry number or entropy of conformers, so values are for one bond. Changes of conformer and of hydrogen bonds, the moves of protons away from an intermediate's centre or within the reactants' and products' complexes, and a metal's uptake of water are all taken to be fast.", "barriers_and_rates": "The barrier is the largest rise in free energy along the path, from the separate reactants, their complex, or any intermediate that is reached before that rise's top. B3LYP-D4, with estimated thermal terms, judges which minima off the path are so reached. But where such a minimum seemed deep enough to raise the barrier, and its way in lay within about 30 kJ/mol of that top, ωB97M-V at 25 °C settles it for all methods. Every method's barrier is along the path that is lowest by ωB97M-V, which needn't be its own lowest. Rates are Eyring's, with no tunnelling or recrossing. The continuum is that of pure water at 25 °C at every temperature, which is a rough stand-in for a hot or concentrated bath, and its own entropy is counted in the energy. Bringing molecules together costs a gas's entropy here, so a barrier from the separate reactants probably grows too fast with temperature, by roughly 15 kJ/mol in 100 K, and these rates give no reliable activation energy."}, "known_errors": "These calculations missed their check against measurements, in every method. On 31 measured rates of molecules in water, ωB97M-V's barriers are 13 kJ/mol (17%) off on average, which is over a hundredfold in rate. It orders 49 of 53 clearly different pairs of molecules' rates rightly, but its differences are about as far off as the measured ones are large. Against 19 etch rates of Si, Ge and their compounds, each taken as one site's barrier, it's 27 kJ/mol (30%) off, and orders only 16 of 21 clear pairs rightly, so it doesn't predict selectivities. Its 22 activation energies are 30 kJ/mol (51%) too low on average. No molecule tested an oxidation, fluoride's attack on Si, or any bond of Si or Ge but Si–O, and nothing tested HfO₂, ZrO₂, a low-k film or any III–V compound but AlN. For metals, ωB97M-V's barriers are 15 kJ/mol (29%) too low on average for eight exchanges on dissolved Al and Ga. Against nine etch rates of metals' oxides they are 44 (54%) too low, and order only 8 of 14 clear pairs rightly. In our own tests, three new searches in place of the one, with an earlier and less thorough way of following them up, moved 102 barriers by 4 kJ/mol (6%) on average, 13 of them by over 10, and by at most 26. Converging and vibrating the structures again in a triple-zeta basis on every atom moved 21 smaller cases' barriers by 1.2 kJ/mol (1.4%) on average, and by at most 4. The forces leave out the grid's response. Adding it, on a finer grid, moved 34 structures' free energies by 0.3 kJ/mol on average (0.4% of a typical barrier), and by at most 3.", "separate_reactants": {"about": "The zero of every level is the cluster alone at 1 mol/L, and the etchant together with its waters at 1 mol/L, each in the continuum. The cluster's form has OH(Y) and OH(Y)(Y) in place of the named form's O(Y)(Y) and OH₂(Y), since none was found that is clearly lower by ωB97M-V. Its metal has taken up no more water there, so the other levels include any that it then binds.", "cluster": {"centre": "Y6", "centre's_charge": 1.39, "centre's_neighbours": [{"atoms": "Y6–O5", "group": "OH(Y), which leaves", "length_ang": 2.193, "bond_order": 0.54, "charge": -0.82, "hydrogen_bonds_accepted": 0}, {"atoms": "Y6–O7", "group": "OH", "length_ang": 2.129, "bond_order": 0.68, "charge": -0.86, "hydrogen_bonds_accepted": 1, "angle_from_the_leaving_atom": 101}, {"atoms": "Y6–Cl8", "group": "Cl", "length_ang": 2.582, "bond_order": 0.76, "charge": -0.55, "hydrogen_bonds_accepted": 0, "angle_from_the_leaving_atom": 110}, {"atoms": "Y6–Cl9", "group": "Cl", "length_ang": 2.589, "bond_order": 0.76, "charge": -0.55, "hydrogen_bonds_accepted": 0, "angle_from_the_leaving_atom": 115}], "highest_filled_eV": -10.327, "lowest_empty_eV": 0.377}, "etchant_with_its_waters": {"molecules": "H₃PO₄ + 3 H₂O", "highest_filled_eV": -11.023, "imaginary_modes_counted_as_real_per_cm": ["14i"]}}, "mechanism": "binding first: the metal takes a new group, beside its waters or in place of one, and the bond breaks afterwards", "lowest_path_found": [{"point": "the reactants' complex", "molecules": "Y₂H₁₄O₈Cl₂²⁺ + HPO₄²⁻", "free_energy_at_25_C_kJ_per_mol": {"ωB97M-V": -136.4, "PBE0-D3(BJ)": -125.1, "r²SCAN-D4": -134.7, "LC-ωPBE-D3(BJ)": -136.9, "ωB97M-V in C-PCM": -154.0}, "energy_without_thermal_terms_by_ωB97M-V_kJ_per_mol": -217.2, "centre": "Y6", "centre's_charge": 1.35, "centre's_neighbours": [{"atoms": "Y6–O5", "group": "OH(Y), which leaves", "length_ang": 2.163, "bond_order": 0.58, "charge": -0.82, "hydrogen_bonds_accepted": 0}, {"atoms": "Y6–O7", "group": "OH₂", "length_ang": 2.331, "bond_order": 0.37, "charge": -0.73, "hydrogen_bonds_accepted": 0, "angle_from_the_leaving_atom": 90}, {"atoms": "Y6–Cl8", "group": "Cl", "length_ang": 2.645, "bond_order": 0.63, "charge": -0.56, "hydrogen_bonds_accepted": 1, "angle_from_the_leaving_atom": 104}, {"atoms": "Y6–Cl9", "group": "Cl", "length_ang": 2.611, "bond_order": 0.72, "charge": -0.56, "hydrogen_bonds_accepted": 0, "angle_from_the_leaving_atom": 112}, {"atoms": "Y6–O17", "group": "OH₂", "length_ang": 2.307, "bond_order": 0.4, "charge": -0.73, "hydrogen_bonds_accepted": 0, "angle_from_the_leaving_atom": 93}]}, {"point": "saddle 1", "what": "Between the two ends of its descents, Y6–O13 forms.", "unstable_mode_per_cm": "76i", "that_mode_mostly_changes": ["Y6–O13"], "free_energy_at_25_C_kJ_per_mol": {"ωB97M-V": -130.1, "PBE0-D3(BJ)": -115.2, "r²SCAN-D4": -126.9, "LC-ωPBE-D3(BJ)": -129.3, "ωB97M-V in C-PCM": -150.8}, "energy_without_thermal_terms_by_ωB97M-V_kJ_per_mol": -210.9, "centre": "Y6", "centre's_charge": 1.31, "centre's_neighbours": [{"atoms": "Y6–O5", "group": "OH(Y), which leaves", "length_ang": 2.198, "bond_order": 0.54, "charge": -0.82, "hydrogen_bonds_accepted": 0}, {"atoms": "Y6–O7", "group": "OH₂", "length_ang": 2.34, "bond_order": 0.37, "charge": -0.73, "hydrogen_bonds_accepted": 0, "angle_from_the_leaving_atom": 86}, {"atoms": "Y6–Cl8", "group": "Cl", "length_ang": 2.628, "bond_order": 0.67, "charge": -0.57, "hydrogen_bonds_accepted": 0, "angle_from_the_leaving_atom": 122}, {"atoms": "Y6–Cl9", "group": "Cl", "length_ang": 2.62, "bond_order": 0.72, "charge": -0.56, "hydrogen_bonds_accepted": 0, "angle_from_the_leaving_atom": 111}, {"atoms": "Y6–O13", "group": "O(P)", "length_ang": 3.326, "bond_order": 0.08, "charge": -1.06, "hydrogen_bonds_accepted": 1, "angle_from_the_leaving_atom": 68}, {"atoms": "Y6–O17", "group": "OH₂", "length_ang": 2.328, "bond_order": 0.39, "charge": -0.72, "hydrogen_bonds_accepted": 0, "angle_from_the_leaving_atom": 106}], "other_imaginary_modes_counted_as_real_per_cm": ["78i", "9i"]}, {"point": "intermediate 1", "what": "an intermediate with the bond whole, and a new group other than water on the metal", "molecules": "Y₂H₁₅PO₁₂Cl₂", "free_energy_at_25_C_kJ_per_mol": {"ωB97M-V": -189.6, "PBE0-D3(BJ)": -165.6, "r²SCAN-D4": -181.3, "LC-ωPBE-D3(BJ)": -184.2, "ωB97M-V in C-PCM": -230.4}, "energy_without_thermal_terms_by_ωB97M-V_kJ_per_mol": -281.8, "centre": "Y6", "centre's_charge": 1.2, "centre's_neighbours": [{"atoms": "Y6–O5", "group": "OH(Y), which leaves", "length_ang": 2.276, "bond_order": 0.42, "charge": -0.81, "hydrogen_bonds_accepted": 0}, {"atoms": "Y6–O7", "group": "OH₂", "length_ang": 2.396, "bond_order": 0.3, "charge": -0.74, "hydrogen_bonds_accepted": 0, "angle_from_the_leaving_atom": 89}, {"atoms": "Y6–Cl8", "group": "Cl", "length_ang": 2.663, "bond_order": 0.67, "charge": -0.59, "hydrogen_bonds_accepted": 0, "angle_from_the_leaving_atom": 169}, {"atoms": "Y6–Cl9", "group": "Cl", "length_ang": 2.647, "bond_order": 0.69, "charge": -0.58, "hydrogen_bonds_accepted": 0, "angle_from_the_leaving_atom": 89}, {"atoms": "Y6–O13", "group": "O(P)", "length_ang": 2.215, "bond_order": 0.53, "charge": -0.98, "hydrogen_bonds_accepted": 0, "angle_from_the_leaving_atom": 88}, {"atoms": "Y6–O17", "group": "OH₂", "length_ang": 2.398, "bond_order": 0.31, "charge": -0.74, "hydrogen_bonds_accepted": 0, "angle_from_the_leaving_atom": 77}]}, {"point": "saddle 2", "what": "Between the two ends of its descents, Y6–O14 forms.", "unstable_mode_per_cm": "105i", "that_mode_mostly_changes": ["Y6–O14"], "free_energy_at_25_C_kJ_per_mol": {"ωB97M-V": -176.2, "PBE0-D3(BJ)": -148.8, "r²SCAN-D4": -164.5, "LC-ωPBE-D3(BJ)": -171.5, "ωB97M-V in C-PCM": -221.7}, "energy_without_thermal_terms_by_ωB97M-V_kJ_per_mol": -254.6, "centre": "Y6", "centre's_charge": 1.2, "centre's_neighbours": [{"atoms": "Y6–O5", "group": "OH(Y), which leaves", "length_ang": 2.264, "bond_order": 0.44, "charge": -0.81, "hydrogen_bonds_accepted": 0}, {"atoms": "Y6–O1", "group": "OH₂", "length_ang": 2.399, "bond_order": 0.32, "charge": -0.69, "hydrogen_bonds_accepted": 0, "angle_from_the_leaving_atom": 98}, {"atoms": "Y6–O7", "group": "OH₂", "length_ang": 2.342, "bond_order": 0.36, "charge": -0.73, "hydrogen_bonds_accepted": 0, "angle_from_the_leaving_atom": 85}, {"atoms": "Y6–Cl8", "group": "Cl", "length_ang": 2.664, "bond_order": 0.65, "charge": -0.6, "hydrogen_bonds_accepted": 0, "angle_from_the_leaving_atom": 166}, {"atoms": "Y6–Cl9", "group": "Cl", "length_ang": 2.672, "bond_order": 0.64, "charge": -0.6, "hydrogen_bonds_accepted": 0, "angle_from_the_leaving_atom": 92}, {"atoms": "Y6–O10", "group": "O(P)", "length_ang": 2.255, "bond_order": 0.46, "charge": -1.01, "hydrogen_bonds_accepted": 0, "angle_from_the_leaving_atom": 85}, {"atoms": "Y6–O14", "group": "O(P)", "length_ang": 3.21, "bond_order": 0.08, "charge": -1.06, "hydrogen_bonds_accepted": 1, "angle_from_the_leaving_atom": 81}]}, {"point": "intermediate 2", "what": "an intermediate with the bond whole, and a new group other than water on the metal", "molecules": "Y₂H₁₅PO₁₂Cl₂", "free_energy_at_25_C_kJ_per_mol": {"ωB97M-V": -197.2, "PBE0-D3(BJ)": -163.4, "r²SCAN-D4": -181.4, "LC-ωPBE-D3(BJ)": -188.1, "ωB97M-V in C-PCM": -251.4}, "energy_without_thermal_terms_by_ωB97M-V_kJ_per_mol": -277.9, "centre": "Y6", "centre's_charge": 1.18, "centre's_neighbours": [{"atoms": "Y6–O5", "group": "OH(Y), which leaves", "length_ang": 2.247, "bond_order": 0.46, "charge": -0.81, "hydrogen_bonds_accepted": 0}, {"atoms": "Y6–O7", "group": "OH₂", "length_ang": 2.408, "bond_order": 0.3, "charge": -0.69, "hydrogen_bonds_accepted": 0, "angle_from_the_leaving_atom": 88}, {"atoms": "Y6–Cl8", "group": "Cl", "length_ang": 2.703, "bond_order": 0.59, "charge": -0.61, "hydrogen_bonds_accepted": 0, "angle_from_the_leaving_atom": 173}, {"atoms": "Y6–Cl9", "group": "Cl", "length_ang": 2.747, "bond_order": 0.53, "charge": -0.58, "hydrogen_bonds_accepted": 1, "angle_from_the_leaving_atom": 89}, {"atoms": "Y6–O10", "group": "O(P)", "length_ang": 2.356, "bond_order": 0.38, "charge": -1.03, "hydrogen_bonds_accepted": 0, "angle_from_the_leaving_atom": 88}, {"atoms": "Y6–O14", "group": "O(P)", "length_ang": 2.347, "bond_order": 0.38, "charge": -0.98, "hydrogen_bonds_accepted": 1, "angle_from_the_leaving_atom": 90}, {"atoms": "Y6–O15", "group": "OH₂", "length_ang": 2.417, "bond_order": 0.32, "charge": -0.69, "hydrogen_bonds_accepted": 0, "angle_from_the_leaving_atom": 96}], "imaginary_modes_counted_as_real_per_cm": ["55i"]}, {"point": "saddle 3", "what": "Between the two ends of its descents, H25 moves from O12 to O5.", "unstable_mode_per_cm": "823i", "that_mode_mostly_changes": ["O12–H25", "O5–H25"], "free_energy_at_25_C_kJ_per_mol": {"ωB97M-V": -150.2, "PBE0-D3(BJ)": -126.9, "r²SCAN-D4": -146.4, "LC-ωPBE-D3(BJ)": -147.7, "ωB97M-V in C-PCM": -176.8}, "energy_without_thermal_terms_by_ωB97M-V_kJ_per_mol": -232.6, "centre": "Y6", "centre's_charge": 1.18, "centre's_neighbours": [{"atoms": "Y6–O5", "group": "OH₂(Y), which leaves", "length_ang": 2.451, "bond_order": 0.27, "charge": -0.74, "hydrogen_bonds_accepted": 0}, {"atoms": "Y6–O7", "group": "OH₂", "length_ang": 2.395, "bond_order": 0.32, "charge": -0.69, "hydrogen_bonds_accepted": 0, "angle_from_the_leaving_atom": 87}, {"atoms": "Y6–Cl8", "group": "Cl", "length_ang": 2.622, "bond_order": 0.72, "charge": -0.56, "hydrogen_bonds_accepted": 0, "angle_from_the_leaving_atom": 176}, {"atoms": "Y6–Cl9", "group": "Cl", "length_ang": 2.749, "bond_order": 0.53, "charge": -0.58, "hydrogen_bonds_accepted": 1, "angle_from_the_leaving_atom": 84}, {"atoms": "Y6–O10", "group": "O(P)", "length_ang": 2.354, "bond_order": 0.37, "charge": -0.99, "hydrogen_bonds_accepted": 1, "angle_from_the_leaving_atom": 75}, {"atoms": "Y6–O14", "group": "O(P)", "length_ang": 2.319, "bond_order": 0.43, "charge": -1.04, "hydrogen_bonds_accepted": 0, "angle_from_the_leaving_atom": 82}, {"atoms": "Y6–O16", "group": "OH₂", "length_ang": 2.407, "bond_order": 0.31, "charge": -0.7, "hydrogen_bonds_accepted": 0, "angle_from_the_leaving_atom": 97}], "other_changing_bonds": [{"atoms": "O5–H25", "length_ang": 1.185, "bond_order": 0.43}, {"atoms": "O12–H25", "length_ang": 1.257, "bond_order": 0.38}]}, {"point": "intermediate 3", "what": "an intermediate with the bond whole, and a new group other than water on the metal", "molecules": "Y₂H₁₃PO₁₁Cl₂ + H₂O", "free_energy_at_25_C_kJ_per_mol": {"ωB97M-V": -151.3, "PBE0-D3(BJ)": -134.1, "r²SCAN-D4": -147.6, "LC-ωPBE-D3(BJ)": -149.1, "ωB97M-V in C-PCM": -186.6}, "energy_without_thermal_terms_by_ωB97M-V_kJ_per_mol": -235.1, "centre": "Y6", "centre's_charge": 1.19, "centre's_neighbours": [{"atoms": "Y6–O5", "group": "OH₂(Y), which leaves", "length_ang": 2.51, "bond_order": 0.22, "charge": -0.66, "hydrogen_bonds_accepted": 0}, {"atoms": "Y6–O7", "group": "OH", "length_ang": 2.18, "bond_order": 0.61, "charge": -0.86, "hydrogen_bonds_accepted": 1, "angle_from_the_leaving_atom": 81}, {"atoms": "Y6–Cl8", "group": "Cl", "length_ang": 2.618, "bond_order": 0.73, "charge": -0.56, "hydrogen_bonds_accepted": 0, "angle_from_the_leaving_atom": 179}, {"atoms": "Y6–Cl9", "group": "Cl", "length_ang": 2.635, "bond_order": 0.69, "charge": -0.58, "hydrogen_bonds_accepted": 0, "angle_from_the_leaving_atom": 85}, {"atoms": "Y6–O10", "group": "O(P)", "length_ang": 2.398, "bond_order": 0.34, "charge": -1.0, "hydrogen_bonds_accepted": 1, "angle_from_the_leaving_atom": 82}, {"atoms": "Y6–O14", "group": "O(P)", "length_ang": 2.342, "bond_order": 0.36, "charge": -0.98, "hydrogen_bonds_accepted": 1, "angle_from_the_leaving_atom": 89}]}, {"point": "saddle 4", "what": "Between the two ends of its descents, Y6–O5 breaks.", "unstable_mode_per_cm": "113i", "that_mode_mostly_changes": ["O5–Y6"], "free_energy_at_25_C_kJ_per_mol": {"ωB97M-V": -147.1, "PBE0-D3(BJ)": -124.0, "r²SCAN-D4": -140.2, "LC-ωPBE-D3(BJ)": -142.8, "ωB97M-V in C-PCM": -193.0}, "energy_without_thermal_terms_by_ωB97M-V_kJ_per_mol": -227.6, "centre": "Y6", "centre's_charge": 1.24, "centre's_neighbours": [{"atoms": "Y6–O5", "group": "OH₂(Y), which leaves", "length_ang": 3.06, "bond_order": 0.09, "charge": -0.67, "hydrogen_bonds_accepted": 0}, {"atoms": "Y6–O7", "group": "OH₂", "length_ang": 2.376, "bond_order": 0.34, "charge": -0.68, "hydrogen_bonds_accepted": 0, "angle_from_the_leaving_atom": 147}, {"atoms": "Y6–Cl8", "group": "Cl", "length_ang": 2.708, "bond_order": 0.59, "charge": -0.58, "hydrogen_bonds_accepted": 1, "angle_from_the_leaving_atom": 138}, {"atoms": "Y6–Cl9", "group": "Cl", "length_ang": 2.613, "bond_order": 0.71, "charge": -0.57, "hydrogen_bonds_accepted": 0, "angle_from_the_leaving_atom": 79}, {"atoms": "Y6–O10", "group": "O(P)", "length_ang": 2.384, "bond_order": 0.36, "charge": -1.01, "hydrogen_bonds_accepted": 1, "angle_from_the_leaving_atom": 57}, {"atoms": "Y6–O14", "group": "O(P)", "length_ang": 2.333, "bond_order": 0.37, "charge": -0.99, "hydrogen_bonds_accepted": 1, "angle_from_the_leaving_atom": 82}, {"atoms": "Y6–O17", "group": "OH₂", "length_ang": 2.285, "bond_order": 0.42, "charge": -0.73, "hydrogen_bonds_accepted": 0, "angle_from_the_leaving_atom": 71}]}, {"point": "the products' complex", "molecules": "YH₄PO₆Cl₂²⁻ + YH₁₁O₆²⁺", "free_energy_at_25_C_kJ_per_mol": {"ωB97M-V": -156.0, "PBE0-D3(BJ)": -135.9, "r²SCAN-D4": -149.3, "LC-ωPBE-D3(BJ)": -152.4, "ωB97M-V in C-PCM": -197.3}, "energy_without_thermal_terms_by_ωB97M-V_kJ_per_mol": -240.9, "centre": "Y6", "centre's_charge": 1.24, "centre's_neighbours": [{"atoms": "Y6–O5", "group": "OH₂(Y), which leaves", "length_ang": 3.926, "bond_order": 0, "charge": -0.71, "hydrogen_bonds_accepted": 0}, {"atoms": "Y6–O7", "group": "OH", "length_ang": 2.21, "bond_order": 0.53, "charge": -0.85, "hydrogen_bonds_accepted": 2}, {"atoms": "Y6–Cl8", "group": "Cl", "length_ang": 2.717, "bond_order": 0.58, "charge": -0.59, "hydrogen_bonds_accepted": 1}, {"atoms": "Y6–Cl9", "group": "Cl", "length_ang": 2.622, "bond_order": 0.7, "charge": -0.58, "hydrogen_bonds_accepted": 0}, {"atoms": "Y6–O10", "group": "O(P)", "length_ang": 2.367, "bond_order": 0.36, "charge": -0.99, "hydrogen_bonds_accepted": 1}, {"atoms": "Y6–O14", "group": "O(P)", "length_ang": 2.366, "bond_order": 0.35, "charge": -1.02, "hydrogen_bonds_accepted": 1}, {"atoms": "Y6–O15", "group": "OH₂", "length_ang": 2.379, "bond_order": 0.34, "charge": -0.68, "hydrogen_bonds_accepted": 0}]}], "barrier": {"at_25_C_kJ_per_mol": {"ωB97M-V": 50.1, "PBE0-D3(BJ)": 41.5, "r²SCAN-D4": 41.2, "LC-ωPBE-D3(BJ)": 45.2, "ωB97M-V in C-PCM": 74.7}, "range_over_the_methods_kJ_per_mol": 33.5, "that_range_as_percent_of_ωB97M-V's_barrier": 67, "by_ωB97M-V_it_runs": "from intermediate 2 to saddle 4", "its_parts_by_ωB97M-V_kJ_per_mol": {"energy_in_a_vacuum": 47.5, "the_continuum": 2.7, "zero_point_energy": -3.6, "thermal_enthalpy": -4.0, "minus_T_times_entropy": 7.4}, "the_same_rise_by_the_structures'_B3LYP-D4_kJ_per_mol": 37.8}, "rates": [{"celsius": 25, "barrier_by_ωB97M-V_kJ_per_mol": 50.1, "log10_of_the_rate_per_second_with_1_mol_per_L_of_etchant": {"ωB97M-V": 4.0, "PBE0-D3(BJ)": 5.5, "r²SCAN-D4": 5.6, "LC-ωPBE-D3(BJ)": 4.9, "ωB97M-V in C-PCM": -0.3}}, {"celsius": 80, "barrier_by_ωB97M-V_kJ_per_mol": 51.4, "log10_of_the_rate_per_second_with_1_mol_per_L_of_etchant": {"ωB97M-V": 5.3, "PBE0-D3(BJ)": 6.8, "r²SCAN-D4": 6.6, "LC-ωPBE-D3(BJ)": 6.0, "ωB97M-V in C-PCM": 1.5}}, {"celsius": 160, "barrier_by_ωB97M-V_kJ_per_mol": 53.4, "log10_of_the_rate_per_second_with_1_mol_per_L_of_etchant": {"ωB97M-V": 6.5, "PBE0-D3(BJ)": 7.8, "r²SCAN-D4": 7.6, "LC-ωPBE-D3(BJ)": 7.1, "ωB97M-V in C-PCM": 3.3}}], "another_path": {"mechanism": "binding first: the metal takes a new group, beside its waters or in place of one, and the bond breaks afterwards", "points": ["the reactants' complex", "saddle 1", "intermediate 1", {"point": "saddle 5", "what": "Between the two ends of its descents, H25 moves from O12 to O5.", "unstable_mode_per_cm": "763i", "that_mode_mostly_changes": ["O12–H25", "O5–H25"], "free_energy_at_25_C_kJ_per_mol": {"ωB97M-V": -157.6, "PBE0-D3(BJ)": -140.9, "r²SCAN-D4": -156.1, "LC-ωPBE-D3(BJ)": -158.1, "ωB97M-V in C-PCM": -185.2}, "energy_without_thermal_terms_by_ωB97M-V_kJ_per_mol": -234.2, "note": "By ωB97M-V, with the thermal terms, it lies under a neighbouring minimum, and so is no barrier from that side.", "centre": "Y6", "centre's_charge": 1.24, "centre's_neighbours": [{"atoms": "Y6–O5", "group": "OH₂(Y), which leaves", "length_ang": 2.384, "bond_order": 0.3, "charge": -0.74, "hydrogen_bonds_accepted": 0}, {"atoms": "Y6–O4", "group": "OH₂", "length_ang": 2.382, "bond_order": 0.32, "charge": -0.69, "hydrogen_bonds_accepted": 0, "angle_from_the_leaving_atom": 81}, {"atoms": "Y6–Cl8", "group": "Cl", "length_ang": 2.617, "bond_order": 0.74, "charge": -0.55, "hydrogen_bonds_accepted": 0, "angle_from_the_leaving_atom": 172}, {"atoms": "Y6–Cl9", "group": "Cl", "length_ang": 2.69, "bond_order": 0.58, "charge": -0.57, "hydrogen_bonds_accepted": 1, "angle_from_the_leaving_atom": 86}, {"atoms": "Y6–O14", "group": "O(P)", "length_ang": 2.202, "bond_order": 0.53, "charge": -0.98, "hydrogen_bonds_accepted": 0, "angle_from_the_leaving_atom": 80}, {"atoms": "Y6–O16", "group": "OH₂", "length_ang": 2.312, "bond_order": 0.39, "charge": -0.72, "hydrogen_bonds_accepted": 0, "angle_from_the_leaving_atom": 93}], "other_changing_bonds": [{"atoms": "O5–H25", "length_ang": 1.198, "bond_order": 0.41}, {"atoms": "O12–H25", "length_ang": 1.227, "bond_order": 0.4}]}, {"point": "intermediate 4", "what": "an intermediate with the bond whole, and a new group other than water on the metal", "molecules": "Y₂H₁₅PO₁₂Cl₂", "free_energy_at_25_C_kJ_per_mol": {"ωB97M-V": -149.4, "PBE0-D3(BJ)": -130.8, "r²SCAN-D4": -146.4, "LC-ωPBE-D3(BJ)": -145.4, "ωB97M-V in C-PCM": -184.0}, "energy_without_thermal_terms_by_ωB97M-V_kJ_per_mol": -245.6, "centre": "Y6", "centre's_charge": 1.23, "centre's_neighbours": [{"atoms": "Y6–O5", "group": "OH₂(Y), which leaves", "length_ang": 2.531, "bond_order": 0.21, "charge": -0.67, "hydrogen_bonds_accepted": 0}, {"atoms": "Y6–O7", "group": "OH₂", "length_ang": 2.343, "bond_order": 0.35, "charge": -0.74, "hydrogen_bonds_accepted": 0, "angle_from_the_leaving_atom": 78}, {"atoms": "Y6–Cl8", "group": "Cl", "length_ang": 2.602, "bond_order": 0.76, "charge": -0.54, "hydrogen_bonds_accepted": 0, "angle_from_the_leaving_atom": 177}, {"atoms": "Y6–Cl9", "group": "Cl", "length_ang": 2.62, "bond_order": 0.71, "charge": -0.57, "hydrogen_bonds_accepted": 0, "angle_from_the_leaving_atom": 83}, {"atoms": "Y6–O14", "group": "O(P)", "length_ang": 2.206, "bond_order": 0.54, "charge": -0.98, "hydrogen_bonds_accepted": 0, "angle_from_the_leaving_atom": 78}, {"atoms": "Y6–O17", "group": "OH₂", "length_ang": 2.371, "bond_order": 0.32, "charge": -0.73, "hydrogen_bonds_accepted": 0, "angle_from_the_leaving_atom": 84}], "imaginary_modes_counted_as_real_per_cm": ["18i"]}, {"point": "saddle 6", "what": "Between the two ends of its descents, Y6–O5 breaks.", "unstable_mode_per_cm": "138i", "that_mode_mostly_changes": ["O5–Y6"], "free_energy_at_25_C_kJ_per_mol": {"ωB97M-V": -143.1, "PBE0-D3(BJ)": -125.5, "r²SCAN-D4": -139.3, "LC-ωPBE-D3(BJ)": -139.8, "ωB97M-V in C-PCM": -179.7}, "energy_without_thermal_terms_by_ωB97M-V_kJ_per_mol": -237.6, "centre": "Y6", "centre's_charge": 1.26, "centre's_neighbours": [{"atoms": "Y6–O5", "group": "OH₂(Y), which leaves", "length_ang": 3.169, "bond_order": 0.07, "charge": -0.68, "hydrogen_bonds_accepted": 0}, {"atoms": "Y6–O7", "group": "OH", "length_ang": 2.194, "bond_order": 0.55, "charge": -0.85, "hydrogen_bonds_accepted": 2, "angle_from_the_leaving_atom": 83}, {"atoms": "Y6–Cl8", "group": "Cl", "length_ang": 2.578, "bond_order": 0.81, "charge": -0.52, "hydrogen_bonds_accepted": 0, "angle_from_the_leaving_atom": 172}, {"atoms": "Y6–Cl9", "group": "Cl", "length_ang": 2.663, "bond_order": 0.62, "charge": -0.59, "hydrogen_bonds_accepted": 0, "angle_from_the_leaving_atom": 70}, {"atoms": "Y6–O14", "group": "O(P)", "length_ang": 2.213, "bond_order": 0.51, "charge": -0.99, "hydrogen_bonds_accepted": 0, "angle_from_the_leaving_atom": 78}, {"atoms": "Y6–O17", "group": "OH₂", "length_ang": 2.412, "bond_order": 0.31, "charge": -0.72, "hydrogen_bonds_accepted": 0, "angle_from_the_leaving_atom": 70}]}, "the products' complex"], "barrier_at_25_C_kJ_per_mol": {"ωB97M-V": 54.0, "PBE0-D3(BJ)": 40.1, "r²SCAN-D4": 42.2, "LC-ωPBE-D3(BJ)": 48.2, "ωB97M-V in C-PCM": 71.7}}, "other_minima": [{"point": "intermediate 5", "what": "an intermediate with the bond whole, and a new group other than water on the metal", "molecules": "Y₂H₁₃PO₁₁Cl₂ + H₂O", "free_energy_at_25_C_kJ_per_mol": {"ωB97M-V": -167.6, "PBE0-D3(BJ)": -147.2, "r²SCAN-D4": -158.3, "LC-ωPBE-D3(BJ)": -164.0, "ωB97M-V in C-PCM": -216.3}, "energy_without_thermal_terms_by_ωB97M-V_kJ_per_mol": -245.7, "centre": "Y6", "centre's_charge": 1.22, "centre's_neighbours": [{"atoms": "Y6–O5", "group": "OH(Y), which leaves", "length_ang": 2.222, "bond_order": 0.51, "charge": -0.8, "hydrogen_bonds_accepted": 0}, {"atoms": "Y6–O7", "group": "OH₂", "length_ang": 2.358, "bond_order": 0.35, "charge": -0.72, "hydrogen_bonds_accepted": 0, "angle_from_the_leaving_atom": 176}, {"atoms": "Y6–Cl8", "group": "Cl", "length_ang": 2.618, "bond_order": 0.72, "charge": -0.56, "hydrogen_bonds_accepted": 0, "angle_from_the_leaving_atom": 92}, {"atoms": "Y6–Cl9", "group": "Cl", "length_ang": 2.645, "bond_order": 0.65, "charge": -0.54, "hydrogen_bonds_accepted": 1, "angle_from_the_leaving_atom": 93}, {"atoms": "Y6–O10", "group": "OH(P)", "length_ang": 2.446, "bond_order": 0.26, "charge": -0.81, "hydrogen_bonds_accepted": 0, "angle_from_the_leaving_atom": 89}, {"atoms": "Y6–O14", "group": "O(P)", "length_ang": 2.294, "bond_order": 0.39, "charge": -0.98, "hydrogen_bonds_accepted": 1, "angle_from_the_leaving_atom": 93}]}], "ways_into_side_wells": [{"from": "intermediate 1", "to": "intermediate 5", "point": "saddle 7", "what": "Between the two ends of its descents, Y6–O10 forms.", "unstable_mode_per_cm": "77i", "that_mode_mostly_changes": ["Y6–O10"], "free_energy_at_25_C_kJ_per_mol": {"ωB97M-V": -148.8, "PBE0-D3(BJ)": -132.6, "r²SCAN-D4": -141.8, "LC-ωPBE-D3(BJ)": -146.9, "ωB97M-V in C-PCM": -182.9}, "energy_without_thermal_terms_by_ωB97M-V_kJ_per_mol": -232.0, "centre": "Y6", "centre's_charge": 1.27, "centre's_neighbours": [{"atoms": "Y6–O5", "group": "OH(Y), which leaves", "length_ang": 2.226, "bond_order": 0.5, "charge": -0.8, "hydrogen_bonds_accepted": 0}, {"atoms": "Y6–O7", "group": "OH₂", "length_ang": 2.346, "bond_order": 0.36, "charge": -0.72, "hydrogen_bonds_accepted": 0, "angle_from_the_leaving_atom": 163}, {"atoms": "Y6–Cl8", "group": "Cl", "length_ang": 2.617, "bond_order": 0.7, "charge": -0.52, "hydrogen_bonds_accepted": 1, "angle_from_the_leaving_atom": 98}, {"atoms": "Y6–Cl9", "group": "Cl", "length_ang": 2.612, "bond_order": 0.72, "charge": -0.56, "hydrogen_bonds_accepted": 0, "angle_from_the_leaving_atom": 89}, {"atoms": "Y6–O10", "group": "OH(P)", "length_ang": 3.115, "bond_order": 0.07, "charge": -0.86, "hydrogen_bonds_accepted": 0, "angle_from_the_leaving_atom": 71}, {"atoms": "Y6–O14", "group": "O(P)", "length_ang": 2.234, "bond_order": 0.46, "charge": -0.98, "hydrogen_bonds_accepted": 1, "angle_from_the_leaving_atom": 88}]}], "net_reaction": {"about": "That bond's reaction with the neutral reagent, between separate molecules in the continuum with no explicit water, each at 1 mol/L but for water, which is pure. The form of [OH][Y]([OH])(<-[OH2])[O][Y](<-[OH2])([Cl])[Cl] that is used has OH(Y) and OH(Y)(Y) in place of the named form's O(Y)(Y) and OH₂(Y), since none was found that is clearly lower by ωB97M-V. Against eight measured equilibria, ωB97M-V's net reactions are 28 kJ/mol (109%) too favourable for the four in which HF replaces a borate's OH, and 6 (47%) off on average for the rest.", "smiles": "O=P(O)(O)O + [OH][Y]([OH])(<-[OH2])[O][Y](<-[OH2])([Cl])[Cl] >> O=P(O)(O)[O][Y](<-[OH2])([Cl])[Cl] + [OH][Y]([OH])([OH])<-[OH2]", "free_energy_at_25_C_kJ_per_mol": {"ωB97M-V": -7.8, "PBE0-D3(BJ)": -3.9, "r²SCAN-D4": -4.2, "LC-ωPBE-D3(BJ)": -7.4, "CCSD(T)": -8.4, "ωB97M-V in C-PCM": 8.3}, "energy_without_thermal_terms_by_ωB97M-V_kJ_per_mol": -6.7}, "other_saddles_or_held_points": {"about": "These are the structures' own B3LYP-D4 energies, with no thermal terms, above the reactants' complex. None is on the paths above.", "list": [{"between": ["intermediate 1", "an intermediate with the bond whole, and a new group other than water on the metal"], "is_a_saddle": true, "energy_kJ_per_mol": 2.5, "changing_bonds_ang": ["O–H 1.13", "O–H 1.31"]}, {"between": ["the reactants' complex", "an intermediate with the bond whole, and a new group other than water on the metal"], "is_a_saddle": true, "energy_kJ_per_mol": 7.8, "changing_bonds_ang": ["Y–O 3.26"]}, {"between": ["intermediate 5", "an intermediate with the bond whole, and a new group other than water on the metal"], "is_a_saddle": true, "energy_kJ_per_mol": 12.7, "changing_bonds_ang": ["Y–O 3.01"]}, {"between": ["the reactants' complex", "intermediate 4"], "is_a_saddle": true, "energy_kJ_per_mol": 30.4, "changing_bonds_ang": ["Y–O 3.26"]}]}, "starts_in_the_search": 9815, "series": ["MCl₂(H₂O)–OM(OH)₂(H₂O), in which what changes is the element M", "YCl₂(H₂O)–OY(OH)₂(H₂O) with each etchant"], "structures_ang": {"the separate cluster": ["O -1.137 -1.425 -0.744", "Y -0.395 0.688 -1.357", "O -1.935 2.121 -1.059", "O 0.537 0.737 -3.258", "O 1.119 0.921 0.282", "Y 1.143 -0.282 2.115", "O -0.315 -1.766 1.666", "Cl 0.419 1.149 4.139", "Cl 3.425 -1.382 2.652", "H -0.900 -2.186 -1.298", "H -2.452 2.626 -1.700", "H 1.802 1.600 0.169", "H 0.339 1.222 -4.070", "H -0.853 -1.652 0.215", "H -0.796 -2.371 2.247"], "the reactants' complex": ["O -0.283 2.401 0.756", "Y -1.051 0.906 -0.951", "O 1.147 0.487 -1.648", "O -0.952 2.978 -2.144", "O -0.676 -0.650 0.622", "Y -0.340 -2.746 0.212", "O -2.016 -2.701 -1.409", "Cl 1.424 -2.758 -1.759", "Cl -1.847 -4.273 1.701", "O 3.487 1.372 2.672", "P 2.580 0.482 1.639", "O 1.156 0.727 2.140", "O 2.829 1.034 0.239", "O 3.025 -0.970 1.794", "O -2.039 -0.351 -2.406", "O -3.170 1.501 -0.026", "O 1.366 -2.884 1.758", "H 0.199 3.203 0.505", "H 1.820 0.705 -0.913", "H -0.975 2.978 -3.115", "H -0.289 3.642 -1.895", "H -3.921 0.889 -0.090", "H -2.917 -2.990 -1.202", "H -2.090 -1.780 -1.870", "H 1.281 -0.465 -1.833", "H 0.332 1.866 1.355", "H -2.534 -0.228 -3.226", "H 4.438 1.302 2.490", "H -3.213 1.886 0.864", "H -0.037 -0.267 1.276", "H 2.039 -2.101 1.800", "H 1.227 -3.195 2.665"], "saddle 1": ["O -0.105 2.568 0.613", "Y -1.196 1.043 -0.850", "O 1.006 0.591 -1.534", "O -1.142 2.931 -2.330", "O -0.795 -0.527 0.718", "Y 0.050 -2.466 0.119", "O -1.741 -2.579 -1.382", "Cl 1.571 -2.710 -2.010", "Cl -1.248 -4.443 1.247", "O 3.463 1.420 2.203", "P 2.337 0.264 1.941", "O 1.031 0.970 2.301", "O 2.409 -0.147 0.472", "O 2.662 -0.914 2.856", "O -2.101 -0.232 -2.342", "O -3.245 1.756 0.127", "O 1.637 -2.994 1.740", "H 0.507 3.229 0.257", "H 1.579 0.350 -0.721", "H -1.270 2.791 -3.282", "H -0.434 3.590 -2.252", "H -4.054 1.234 0.006", "H -2.584 -2.933 -1.063", "H -1.943 -1.675 -1.831", "H 1.097 -0.176 -2.126", "H 0.413 2.025 1.298", "H -2.269 -0.186 -3.292", "H 4.367 1.111 2.030", "H -3.272 2.086 1.040", "H -0.258 -0.092 1.420", "H 2.077 -2.207 2.229", "H 1.451 -3.678 2.400"], "intermediate 1": ["O -3.188 -1.411 -0.753", "Y -0.968 -0.625 -1.054", "O 0.269 -2.584 -0.511", "O -1.496 -1.558 -3.191", "O -0.907 -0.438 1.153", "Y -0.010 1.280 2.347", "O 0.850 2.186 0.302", "Cl 0.639 3.568 3.545", "Cl -0.968 0.193 4.561", "O 4.251 -0.630 1.718", "P 2.723 -0.529 1.175", "O 2.737 0.295 -0.114", "O 1.928 0.211 2.271", "O 2.303 -1.971 0.999", "O -1.380 1.540 -1.081", "O 1.110 -0.196 -2.089", "O -1.959 2.277 1.367", "H -3.705 -1.086 0.001", "H 0.603 -3.109 -1.255", "H -2.202 -2.216 -3.298", "H -0.774 -1.843 -3.774", "H 1.803 -0.044 -1.369", "H 0.128 2.060 -0.371", "H 1.595 1.586 0.036", "H 1.073 -2.371 0.067", "H -3.812 -1.498 -1.492", "H -1.634 2.047 -1.865", "H 4.654 0.238 1.885", "H 1.144 0.586 -2.660", "H -0.845 -1.281 1.625", "H -1.882 2.084 0.376", "H -2.077 3.235 1.450"], "saddle 2": ["O 1.774 -2.773 -2.566", "Y -1.692 0.572 0.528", "O -1.592 2.160 -0.986", "O -3.685 -0.444 -0.287", "O -0.568 -0.842 -0.761", "Y 1.391 -0.516 -1.848", "O 0.807 1.752 -1.805", "Cl 3.772 0.326 -2.695", "Cl 0.200 -0.611 -4.239", "O 2.334 -1.555 -0.083", "P 2.418 -0.802 1.260", "O 3.925 -1.033 1.828", "O 1.532 -1.391 2.337", "O 2.225 0.690 1.007", "O -3.296 1.201 2.200", "O -1.040 -0.965 2.230", "O -0.003 1.838 1.548", "H 2.476 -3.301 -2.153", "H -2.208 2.169 -1.732", "H -3.746 -0.720 -1.216", "H -4.568 -0.123 -0.043", "H -1.337 -0.785 3.135", "H 1.386 2.354 -1.314", "H -0.156 1.969 -1.513", "H 4.610 -0.706 1.221", "H 1.749 -3.026 -3.502", "H -2.968 1.487 3.068", "H -4.012 1.816 1.972", "H -0.045 -1.140 2.288", "H -0.658 -1.770 -0.497", "H 0.905 1.408 1.365", "H 0.069 2.759 1.254"], "intermediate 2": ["O 2.625 3.231 0.956", "Y 1.588 1.036 0.925", "O -0.051 1.464 2.554", "O 3.164 0.421 2.167", "O 0.831 -0.973 0.299", "Y -0.913 -1.475 -1.026", "O -1.082 -3.579 0.134", "Cl -3.207 -1.971 -2.368", "Cl 0.313 -0.141 -3.090", "O -2.308 -1.186 0.852", "P -2.681 0.278 0.590", "O -4.232 0.335 0.136", "O -2.561 1.224 1.753", "O -1.823 0.655 -0.646", "O 0.251 -3.150 -2.322", "O 0.039 2.441 -0.274", "O 2.611 0.966 -1.246", "H 2.080 4.022 0.815", "H 0.033 1.015 3.409", "H 3.953 0.445 2.718", "H 1.962 0.642 -1.916", "H -0.729 1.833 -0.498", "H -1.148 -4.437 -0.316", "H -1.018 1.387 2.285", "H -4.397 -0.256 -0.623", "H 3.238 3.455 1.674", "H -0.035 -4.075 -2.391", "H 0.562 -2.892 -3.205", "H 0.366 2.786 -1.118", "H -1.779 -3.576 0.810", "H 1.386 -1.723 0.559", "H 2.963 1.798 -1.599"], "saddle 3": ["O -1.394 -1.097 -3.602", "Y -0.695 -0.859 -1.662", "O 1.521 -0.420 -2.304", "O -0.202 -3.155 -1.315", "O 0.342 -0.757 0.530", "Y 1.330 1.321 1.376", "O 2.624 -0.064 2.841", "Cl 2.378 3.467 2.457", "Cl 3.510 0.541 -0.106", "O -0.980 1.752 1.239", "P -1.361 0.872 2.489", "O -1.627 -0.586 1.936", "O -2.521 1.382 3.289", "O 0.012 0.813 3.216", "O -1.301 1.368 -1.246", "O 1.081 2.589 -0.654", "O -2.664 -1.261 -0.390", "H -1.635 -1.275 -4.516", "H 1.740 0.009 -3.146", "H -0.594 -3.833 -1.888", "H -0.209 -3.524 -0.417", "H 0.288 2.286 -1.150", "H 2.108 -0.558 3.498", "H 3.307 -0.666 2.507", "H -0.598 -0.811 1.250", "H 2.189 -0.110 -1.644", "H -1.341 1.535 -0.236", "H -2.086 1.763 -1.655", "H 1.820 2.570 -1.282", "H 0.911 -1.520 0.711", "H -2.480 -0.958 0.545", "H -3.475 -0.813 -0.675"], "intermediate 3": ["O 0.181 1.879 1.290", "Y -1.742 0.781 0.404", "O -1.358 2.186 -1.404", "O -3.680 0.096 0.051", "O -0.600 -0.724 -1.137", "Y 1.802 -0.248 -1.689", "O 0.926 1.641 -2.334", "Cl 4.302 0.286 -2.252", "Cl 1.458 -1.986 -3.639", "O 2.156 -2.003 -0.093", "P 2.296 -1.093 1.145", "O 3.782 -1.257 1.745", "O 1.377 -1.392 2.295", "O 2.159 0.332 0.552", "O -2.692 2.495 1.736", "O -1.158 -0.830 1.992", "O -0.279 -3.161 -0.276", "H 0.210 2.052 2.243", "H -2.005 2.205 -2.125", "H -4.628 -0.063 0.086", "H -0.317 -3.811 -0.994", "H -1.637 -1.673 1.960", "H 1.434 2.410 -2.628", "H -0.425 2.013 -1.835", "H 4.486 -1.113 1.090", "H 0.993 1.330 1.076", "H -3.626 2.745 1.645", "H -2.209 3.310 1.949", "H -0.184 -1.061 2.117", "H -0.604 -1.689 -0.821", "H -1.097 -0.720 -1.974", "H 0.680 -2.933 -0.176"], "saddle 4": ["O -0.077 1.484 1.317", "Y -2.144 0.493 0.558", "O -1.834 1.784 -1.218", "O -4.125 -0.151 0.329", "O -1.081 -1.171 -0.777", "Y 1.802 -0.508 -1.561", "O 3.275 1.007 -2.647", "Cl 4.263 -1.618 -1.351", "Cl 1.066 -1.956 -3.608", "O 1.226 -2.255 -0.044", "P 1.763 -1.553 1.226", "O 3.194 -2.196 1.583", "O 0.928 -1.683 2.463", "O 2.007 -0.101 0.727", "O -2.888 2.150 2.110", "O -1.609 -1.017 2.315", "O 0.485 1.306 -2.000", "H -0.021 1.695 2.261", "H -2.462 1.759 -1.954", "H -5.064 -0.356 0.374", "H -0.511 1.515 -1.699", "H -2.136 -1.827 2.385", "H 2.997 1.668 -3.301", "H 4.184 0.752 -2.871", "H 3.792 -2.155 0.803", "H 0.734 0.941 1.114", "H -2.273 2.563 2.736", "H -3.720 2.023 2.592", "H -0.647 -1.296 2.391", "H -0.442 -1.823 -0.396", "H -1.538 -1.606 -1.513", "H 0.859 2.130 -2.345"], "the products' complex": ["O -0.293 1.437 1.010", "Y -2.239 0.066 0.646", "O -1.903 0.881 -1.536", "O -4.200 -0.634 0.480", "O -1.290 -1.893 -0.265", "Y 2.054 -0.092 -1.259", "O 0.593 1.552 -1.479", "Cl 4.525 -1.200 -1.046", "Cl 1.272 -1.405 -3.390", "O 1.338 -1.951 0.019", "P 1.841 -1.431 1.392", "O 3.228 -2.184 1.715", "O 0.947 -1.703 2.566", "O 2.154 0.053 1.100", "O 3.452 1.514 -2.320", "O -1.523 -0.877 2.656", "O -3.184 2.130 1.367", "H 0.493 0.959 1.353", "H -2.131 0.306 -2.282", "H -5.158 -0.718 0.476", "H -2.672 2.954 1.374", "H -2.060 -1.584 3.047", "H 0.809 2.373 -1.942", "H -0.927 1.150 -1.654", "H 3.871 -2.050 0.982", "H 0.032 1.702 0.102", "H 3.088 2.213 -2.886", "H 4.342 1.319 -2.655", "H -0.569 -1.210 2.645", "H -0.293 -1.961 -0.184", "H -1.499 -2.092 -1.190", "H -4.098 2.377 1.157"], "saddle 5": ["O -2.371 -1.085 -2.943", "Y -1.033 -0.718 -1.381", "O 0.804 -0.303 -2.810", "O 3.104 -0.302 2.229", "O 0.629 -0.698 0.393", "Y 2.042 1.196 0.711", "O -0.378 -3.050 -1.352", "Cl 3.721 3.095 1.362", "Cl 3.506 0.212 -1.320", "O -2.016 1.740 1.654", "P -0.906 1.092 2.603", "O -0.871 -0.442 2.272", "O -1.289 1.370 4.021", "O 0.457 1.669 2.165", "O -1.478 1.415 -0.871", "O 0.839 2.474 -0.794", "O -2.527 -1.379 0.371", "H -2.941 -1.355 -3.670", "H 1.697 -0.171 -2.412", "H 2.540 -0.754 2.878", "H 3.931 -0.091 2.691", "H -0.124 2.118 -0.890", "H 0.038 -3.421 -0.558", "H -1.025 -3.712 -1.642", "H -0.078 -0.653 1.360", "H 0.933 -0.838 -3.608", "H -1.825 1.622 0.657", "H -2.126 1.898 -1.403", "H 1.166 2.662 -1.686", "H 1.125 -1.532 0.421", "H -3.421 -1.006 0.337", "H -2.122 -1.054 1.217"], "intermediate 4": ["O 0.235 0.442 -3.382", "Y -1.162 0.184 -1.462", "O -2.791 0.460 -2.729", "O -1.172 -2.216 -1.327", "O 1.137 -0.319 -0.551", "Y 2.120 0.965 1.396", "O 1.659 2.682 -0.130", "Cl 3.130 2.172 3.468", "Cl 4.389 0.370 0.228", "O -0.988 -1.161 2.383", "P 0.326 -1.873 2.119", "O 0.395 -3.033 3.238", "O 0.443 -2.510 0.736", "O 1.532 -0.936 2.350", "O -2.524 -0.276 0.433", "O -0.817 2.190 -0.575", "O -0.140 1.477 1.899", "H -0.131 0.394 -4.279", "H -3.413 0.603 -3.449", "H -0.669 -2.475 -0.502", "H -2.044 -2.634 -1.263", "H 0.683 2.593 -0.426", "H 2.197 2.782 -0.930", "H 1.021 -1.249 -0.179", "H 1.184 -3.596 3.169", "H 1.166 0.176 -3.454", "H -1.984 -0.666 1.185", "H -2.979 0.494 0.807", "H -1.423 2.928 -0.731", "H 1.793 -0.389 -1.263", "H -0.590 0.642 2.167", "H -0.582 1.782 1.054"], "saddle 6": ["O -0.152 1.526 1.278", "Y -2.051 0.314 0.442", "O -1.692 1.740 -1.392", "O -3.884 -0.550 -0.047", "O -0.606 -1.080 -0.777", "Y 1.976 0.460 -1.780", "O 0.839 2.213 -1.109", "Cl 4.062 1.500 -2.881", "Cl 0.331 0.020 -3.828", "O 1.378 -2.366 0.467", "P 2.048 -1.234 1.238", "O 3.348 -1.922 1.910", "O 1.191 -0.628 2.339", "O 2.554 -0.146 0.269", "O -3.127 1.943 1.785", "O -1.395 -1.087 2.215", "O 2.303 -1.918 -2.017", "H 0.336 1.866 0.476", "H -1.850 1.358 -2.270", "H -4.782 -0.863 -0.192", "H 2.000 -2.313 -1.155", "H -1.627 -2.027 2.171", "H 1.144 3.120 -1.256", "H -0.711 2.013 -1.382", "H 3.846 -1.326 2.494", "H 0.451 0.873 1.712", "H -2.678 2.760 2.057", "H -4.066 2.167 1.681", "H -0.399 -1.036 2.338", "H 0.060 -1.690 -0.349", "H -0.674 -1.301 -1.719", "H 1.826 -2.387 -2.719"], "intermediate 5": ["O 2.973 -1.898 2.679", "Y 2.261 -0.233 1.083", "O 4.235 0.447 0.940", "O 1.470 0.958 2.997", "O 1.194 1.319 -0.143", "Y -0.998 1.620 -0.351", "O -3.321 1.843 -0.688", "Cl -0.641 3.914 -1.562", "Cl -1.273 2.330 2.182", "O -0.909 0.352 -2.441", "P -1.234 -1.153 -1.808", "O -2.502 -1.669 -2.432", "O -0.020 -2.027 -1.993", "O -1.418 -0.635 -0.357", "O 2.231 -1.734 -0.718", "O 0.240 -1.457 1.527", "O -4.630 -0.194 -1.756", "H 3.906 -2.160 2.734", "H 5.176 0.636 0.997", "H 0.631 1.444 2.822", "H 2.067 1.600 3.413", "H -0.451 -1.212 0.849", "H -3.858 1.107 -1.111", "H -3.781 2.676 -0.868", "H -5.111 0.036 -2.565", "H 2.458 -2.708 2.816", "H 2.924 -1.637 -1.388", "H 1.357 -1.835 -1.220", "H -0.173 -1.333 2.394", "H 1.776 1.947 -0.596", "H -0.703 0.429 -3.386", "H -3.874 -0.775 -2.053"], "saddle 7": ["O 3.307 -1.610 2.290", "Y 2.246 0.006 0.850", "O 4.097 0.926 0.519", "O 1.725 1.247 2.830", "O 0.885 1.325 -0.363", "Y -1.310 1.536 -0.057", "O -3.633 1.505 -0.385", "Cl -1.247 2.366 2.423", "Cl -1.263 3.711 -1.501", "O -0.814 -0.150 -2.630", "P -1.252 -1.390 -1.651", "O -2.542 -1.908 -2.232", "O -0.112 -2.382 -1.588", "O -1.466 -0.682 -0.277", "O 2.237 -1.602 -0.841", "O 0.328 -1.211 1.650", "O -4.656 -0.331 -1.967", "H 4.250 -1.817 2.193", "H 4.985 1.295 0.535", "H 0.829 1.650 2.813", "H 2.331 1.958 3.092", "H -0.407 -1.137 0.984", "H -4.052 0.827 -1.003", "H -4.131 2.329 -0.498", "H -4.858 0.028 -2.844", "H 2.868 -2.451 2.498", "H 1.325 -1.937 -1.141", "H 2.818 -2.375 -0.779", "H -0.056 -0.961 2.504", "H 1.337 2.033 -0.845", "H 0.101 0.145 -2.474", "H -3.874 -0.943 -2.106"]}, "run_times": ["search by a learned potential (OrbMol-v2) plus a model of solvation (32 atoms): 824 s on 32 vCPUs (Intel Xeon).", "convergence of saddles, with the descents to their ends, by B3LYP-D4 in C-PCM water, in PySCF, 19 runs (32 atoms): 884 to 3,852 s each on 16 vCPUs (AMD EPYC, Intel Xeon).", "relaxation of the lowest candidates by B3LYP-D4 in C-PCM water, in PySCF, 11 runs (32 atoms): 136 to 2,607 s each on 16 vCPUs (AMD EPYC, Intel Xeon).", "search by a learned potential (OrbMol-v2) plus a model of solvation, 8 runs (13 to 32 atoms): 72 to 2,859 s each on 16 vCPUs (AMD EPYC, Intel Xeon).", "vibrations by B3LYP-D4 in C-PCM water, in PySCF, 36 runs (32 atoms): 763 to 2,404 s each on 32 vCPUs (AMD EPYC, Intel Xeon).", "def2-TZVPD single points in PySCF, in four functionals in SMD water, and in ωB97M-V also in C-PCM and a vacuum, 26 runs (32 atoms): 806 to 1,397 s each on 16 vCPUs (AMD EPYC, Intel Xeon).", "relaxation of the lowest candidates by B3LYP-D4 in C-PCM water, in PySCF, 3 runs (13 to 15 atoms): 602 to 710 s each on 8 vCPUs (AMD EPYC, Intel Xeon).", "vibrations by B3LYP-D4 in C-PCM water, in PySCF, 5 runs (13 to 17 atoms): 156 to 391 s each on 16 vCPUs (AMD EPYC, Intel Xeon).", "def2-TZVPD single points in PySCF, in four functionals in SMD water, and in ωB97M-V also in C-PCM and a vacuum, 7 runs (8 to 17 atoms): 176 to 503 s each on 4 vCPUs (AMD EPYC, Intel Xeon).", "relaxation of the lowest candidates by B3LYP-D4 in C-PCM water, in PySCF, 4 runs (8 to 17 atoms): 66 to 276 s each on 4 vCPUs (AMD EPYC, Intel Xeon).", "search by a learned potential (OrbMol-v2) plus a model of solvation, 2 runs (8 to 10 atoms): 161 to 288 s each on 4 vCPUs (AMD EPYC).", "vibrations by B3LYP-D4 in C-PCM water, in PySCF, 2 runs (8 to 10 atoms): 79 to 194 s each on 4 vCPUs (AMD EPYC)."]}